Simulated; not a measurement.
{"formula": "Ba2InTaO6", "space_group": "Fm-3m", "property": "point defect", "of": {"defect": "O vacancy"}, "method": {"name": "HSE06 supercell at one k-point, with the atoms held where r²SCAN left them after a search in PBEsol, and corrected for its size", "program": "VASP 6.6.1, with our DFT code for the band gap and the permittivities, and pydefect 0.10.1 for the correction", "known_error": "Seven anion vacancies' levels were 0.5 eV from measured ones on average."}, "notes": ["Each charge's spin was chosen at a k-point that splits degenerate levels, and in PBEsol unless another came close there, so a higher one may be the true one.", "The remaining notes are on the crystal's structure and ground state.", "In a wide-gap oxide of Ti, V, Nb, Ta, Mo or W, the gap in r²SCAN is typically 0 to 15% below the measured edge of absorption, by our tests."], "caution": "Some of these results are doubtful; see the notes after them.", "structure": {"cell": {"a": 8.305}, "sites": [["Ba", "8c", 0.25, 0.25, 0.25], ["In", "4a", 0, 0, 0], ["Ta", "4b", 0.5, 0.5, 0.5], ["O", "24e", 0.2604, 0, 0]], "relaxed_in": "r²SCAN", "starting_structure": "a calculated one from the Materials Project"}, "values": {"host_band_gap_eV": 5.88, "stable_charges": [2, 1, 0, -1, -2], "further_charges_may_be_stable": true, "transition_levels": [{"charges": "+2/+1", "above_valence_band_eV": 3.01, "below_conduction_band_eV": 2.87}, {"charges": "+1/0", "above_valence_band_eV": 3.03, "below_conduction_band_eV": 2.85}, {"charges": "0/-1", "above_valence_band_eV": 5.08, "below_conduction_band_eV": 0.8}, {"charges": "-1/-2", "above_valence_band_eV": 5.31, "below_conduction_band_eV": 0.57}]}, "ground_state": {"method": "r²SCAN", "program": "our DFT code", "energy_above_hull_meV_per_atom": 0, "magnetic_order": "none"}, "notes_on_the_results": {"notes": ["Charges from +2 to −4 were calculated, in a supercell of 60 atoms whose images lie 10.2 Å apart. There, at one mean-value k-point, away from Γ, VASP relaxed 21 defect structures with PBEsol, and then, with r²SCAN, the best at each charge that the defect held. A relaxation stops, often at its first step in the second functional, once it is predicted to gain under 4 meV more in the first or 8 meV in the second, and that gain is counted. One that runs out of steps may have up to 50 meV left. The size correction (after Kumagai and Oba) uses a static permittivity of 26.", "VASP then ran HSE06 on seven of the defect's structures and on the perfect cell, with the atoms held. Those are the states that were stable in r²SCAN or might become so, and the hybrid hasn't tested any other charge. The valence-band top is the perfect cell's highest level, moved by r²SCAN's step from its k-point to the true top, and the gap of 5.9 eV is HSE06's by our DFT code. These values leave out spin–orbit coupling, which narrows the ground state's gap by 0.05 eV.", "The study in r²SCAN has these doubts. A charge more negative than −2 would be unusual for this defect, and isn't counted. Whether a charge more negative than −2 is stable isn't known, since that turns on an energy that this method can't give. The hybrid ran only on its structures, so a level beside a charge of −3 isn't settled here either.", "As the Fermi level rises through the gap, the defect's charge seems to go from +2 to +1, then 0, then −1, then −2, then −4. (+2/+1) lies 3.01 eV above the valence-band top and 2.87 eV below the conduction-band bottom. (+1/0) lies 3.03 eV above the valence-band top and 2.85 eV below the conduction-band bottom. (0/−1) lies 5.08 eV above the valence-band top and 0.80 eV below the conduction-band bottom. (−1/−2) lies 5.31 eV above the valence-band top and 0.57 eV below the conduction-band bottom. (−2/−4) isn't settled, and came out 5.77 eV above the valence-band top and 0.11 eV below the conduction-band bottom. It takes more than one electron at once, but there the charge −3 lies 0.02 eV higher, so near that a negative U isn't shown.", "Counting from the valence-band top, the study from r²SCAN's energies, in the same gap, has (+2/+1) at 2.98 eV; (+1/0) at 3.07 eV; (0/−1) at 5.12 eV; (−1/−2) at 5.30 eV; (−2/−3) at 5.73 eV; (−3/−4) at 5.73 eV. Not all of that study's levels are settled.", "At a charge of +2, its nearest Ta (at first 1.99 Å away) moves about 0.2 Å outwards, and its nearest In (at first 2.16 Å away) moves about 0.1 Å outwards. At a charge of +1, with one unpaired electron and 35% of the atoms' spin on one In, its nearest Ta (at first 1.99 Å away) moves about 0.15 Å outwards, and its nearest In (at first 2.16 Å away) moves about 0.1 Å inwards. At a charge of 0, its nearest Ta (at first 1.99 Å away) moves about 0.1 Å outwards, and its nearest In (at first 2.16 Å away) moves about 0.55 Å inwards. At a charge of −1, with one unpaired electron and 75% of the atoms' spin on one Ta, its nearest Ta (at first 1.99 Å away) moves about 0.05 Å inwards, and its nearest In (at first 2.16 Å away) moves about 0.65 Å inwards. At a charge of −2, with two unpaired electrons and 77% of the atoms' spin on one Ta, its nearest Ta (at first 1.99 Å away) moves about 0.25 Å inwards, and its nearest In (at first 2.16 Å away) moves about 0.75 Å inwards.", "That near the conduction-band bottom, and at so high a charge, (−2/−4) may not lie in the gap at all, given the error of the correction for the cell's size. At a charge of −4 the defect has more electrons than its kind usually holds. The extra electrons may be trapped on the host's atoms beside it, and no run shows whether they would be lower if trapped far away.", "The charges +1 and −1 are stable by 0.11 eV at most, which is within this method's error, so they may not all be stable. In the study in r²SCAN, the last electron at a charge of −1 and −2 is bound hardly more deeply, if at all, than one that traps itself in the perfect crystal, which gains 0.62 eV with its self-interaction avoided. So it may belong or pass to the host, and those charges may not be stable. In such a compound of Ta, HSE06's gap may be too wide as well as too narrow, and the levels' depths err with it."]}, "run_times": {"this_property": ["Our DFT code, HSE06 single point with band energies (10 atoms, 4×4×4 k-mesh, bands at 1 k-point): 33 s on 16 vCPUs (Intel Xeon).", "Our DFT code, r²SCAN single point with band energies (10 atoms, 5×5×5 k-mesh, bands at 4 k-points): 6 s on 4 vCPUs (Intel Xeon).", "Our DFT code, r²SCAN DFPT Γ-point phonons, permittivity and Born charges with their ground state (10 atoms, 4×4×4 k-mesh, further k-points of its own for the field's response): 30 s on 4 vCPUs (AMD EPYC).", "pydefect, finite-size charge corrections, 32 runs: 1 to 3 s each on 4 vCPUs, summing to 68 s.", "Its runs, timed or not, include those on the perfect crystal, and the semilocal search for the defect's structures."]}}